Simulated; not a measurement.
{"series": "Guests put into the same voids of amorphous Ti₃₇Al₂₇C₃₆, in which only the guest changes", "guest": "Si", "host": "amorphous Ti₃₇Al₂₇C₃₆", "what": "One extra Si atom, put in turn into each cell's roomiest void and the roomiest that lies 4.5 Å or more from that, and the lowest way that was found out of the place in which it comes to rest. That can be the site of a host atom, which it has pushed away. These are single hops, often uphill or with neighbours moving too, and not a path across the film.", "method": "Plane-wave PAW DFT in our DFT code, in neutral cells at the host's own lattice, with a Gaussian smearing of 0.1 eV and no vibrational terms. r²SCAN relaxed the atoms to about 0.025 eV/Å, and ran climbing-image elastic bands to 0.06, at the one k-point (¼, ¼, ¼) and without the program's default test that a top has only one unstable direction. Its energies are single points with a search for lower electronic states, on a shifted 2×2×2 mesh, with a smooth cutoff centred on 510 eV, and are extrapolated to no smearing. PBEsol and RPBE have the same structures, scaled to the host's volume in that functional, with no relaxation or search of their own, so a very low barrier can come out negative. They start from r²SCAN's state, or for a foreign guest from V to Ni afresh, with a moment on it.", "search": "The learned potential PET-MAD-S 1.6 let the guest fall, up to six times, to any lower state that it found within 2 Å or behind a barrier under 0.3 eV. It then pulled it in up to 16 directions until it rested in a well 2 Å or more away, and relaxed up to six of those paths. r²SCAN ran up to four of the lowest. From r²SCAN's start, another learned potential then made bands to up to 32 points around the guest, and r²SCAN ran up to three of the lowest. Where r²SCAN met a lower start, both searches proposed again from there, for up to six rounds in all. r²SCAN's lowest band from the last start that moves the guest 1.8 Å or more is given, with any that ends in a well preferred.", "definitions": "The solution energy is the cell's with the guest, less the host's and that of an atom of the guest's element. Where the host relaxed to a lower state once the guest was taken out, that state is the reference (host_settled_by_eV). The barrier is the path's top over its start, and the top over the element is the sum of those two. Any settling of the glass along the path counts in its top and end. Where the guest's resting place includes the chief moves of a still lower state, which the same cell reached once a guest was taken out in another run, that one is the reference (host_settled_in_another_run_by_eV). An element's reference is its crystal, relaxed in each functional: diamond-type Si. A rate is (kT/h) exp(−barrier/kT), with that prefactor assumed, for a guest that is already at the start. It ignores the hop back, and so is no rate of diffusion. Neighbours lie within 0.45 Å of the sum of the two covalent radii. Charges and volumes are Bader's, and are null where the program warned of unstable basins at or beside the guest, and for Be, whose charges proved erratic. Moments are Hirshfeld's, and in a host that is otherwise no magnet a small one on the cell alone may be an artefact. atoms_near lists those within 3.6 Å of the guest, by their x, y and z from it in Å. band is at the one k-point, and gives each image's distance of the guest from its start in Å, and its energy in eV. Of the other bands, an unfinished one was usually stopped as too high, so its top is no saddle, and one to no well ends under 0.05 eV below its top. band's_warnings are the program's own codes. estimated_change_at_a_relaxed_volume_eV comes from the pressures and the bulk modulus, and isn't included in any value.", "lab_check": "This missed its check. It rests on three loose measurements of Cu's activation energy, with a mark of 25% on average. The last probably includes the energy of solution, and our mean top over the element is 58% under it. We found no value that we could use for amorphous Ta–N, Ta–Si–N, Ti–Si–N, W–N or a carbide. In 32 scored cases in metallic glasses the same barrier was on average 53% off, and too low in all. So these single hops' barriers and rates shouldn't be taken for those of long-range diffusion. No solution energy was checked.", "known_errors": "Sites differ, so in nitrides and carbides a case's mean solution energy has a standard error of about 0.24 eV (34% of its typical size), and its mean barrier one of 0.23 eV (18%). In other hosts those are 0.16 eV (26%) and 0.18 eV (16%). A missed path leaves a barrier too high, and a missed site leaves a solution energy too high and usually its barrier too low. A settling of the glass that no run exposed counts as binding, and leaves a solution energy too low. The later rounds of the search lowered the first round's top by over 0.1 eV in 161 of 791 voids. In 5% of hops the motion across the top is chiefly the host's, so the barrier of the guest's own step may differ. In 15 cases, a search twice as hard from another seed moved 90 solution energies by a mean of 0.24 eV (31% of their mean size): 22 down and 14 up by over 0.1 eV, and at worst by 2.0. It moved 88 barriers by a mean of 0.29 eV (22% of their mean size): 22 down and 24 up by over 0.1 eV, and at worst by 2.5. It moved those 15 cases' mean barriers by a mean of 0.16 eV (12% of their mean size). Going from the one k-point to the mesh moved 1309 barriers of voids and vacancies by a mean of 0.05 eV (5% of their mean size), and a 3×3×3 mesh then moved 16 voids' barriers by a mean of 0.02 eV (1% of their mean size). VASP's r²SCAN, on the same structures, differed from 23 barriers by a mean of 0.005 eV (0.5% of their mean size). The test of a top's order left 13 voids' barriers unchanged, 12 of them in metallic glasses. Three more, in trial cells of nitrides, gave no comparison, as the repeat found a lower start. No larger cell was tried.", "the_host": {"cells": "3 periodic cells with no surface, chosen from four or five for a low energy and no strong Bragg peak, though so small a cell can be partly ordered or demixed. Learned potentials quenched them from the melt (NEP89, under 1 GPa, at about 8 and 10 K/ps; PET-MAD-S 1.6 at about 200 K/ps). The learned PET-MAD-S 1.6 annealed each briefly and kept whichever of 550 or more local disturbances, swaps of unlike atoms among them, lowered it, and r²SCAN relaxed it to about zero stress. Such a glass can still settle further, and a deposited film can be more porous, less pure or crystalline.", "atoms_in_a_cell": {"Al": 30, "C": 40, "Ti": 40}, "in_r²SCAN_without_spin": {"density_g_cm3": 3.9, "one_cell's_rough_bulk_modulus_GPa": 140, "states_at_the_Fermi_level_per_eV_and_atom": 0.38}}, "over_the_voids": {"solution_energy_eV": {"count": 6, "mean": {"r²SCAN": 0.26, "PBEsol": 0.01, "RPBE": 0.24}, "r²SCAN's_range": [-0.62, 0.88], "r²SCAN's_standard_error": 0.24, "methods'_agreement_beyond_0.05_eV": {"on_each_member's_sign": {"agree": 5, "disagree": 0, "too_close_to_tell": 1}, "on_each_pair's_order": {"agree": 14, "disagree": 0, "too_close_to_tell": 1}}}, "barrier_eV": {"count": 6, "mean": {"r²SCAN": 1.29, "PBEsol": 1.3, "RPBE": 1.18}, "r²SCAN's_range": [1.04, 1.62], "r²SCAN's_standard_error": 0.1, "methods'_agreement_beyond_0.05_eV": {"on_each_member's_sign": {"agree": 6, "disagree": 0}, "on_each_pair's_order": {"agree": 11, "disagree": 1, "too_close_to_tell": 3}}}, "top_over_the_element_eV": {"count": 6, "mean": {"r²SCAN": 1.55, "PBEsol": 1.31, "RPBE": 1.42}, "r²SCAN's_range": [0.45, 2.5], "r²SCAN's_standard_error": 0.33, "methods'_agreement_beyond_0.05_eV": {"on_each_member's_sign": {"agree": 6, "disagree": 0}, "on_each_pair's_order": {"agree": 15, "disagree": 0}}}}, "voids": [{"cell": 1, "solution_energy_eV": {"r²SCAN": -0.62, "PBEsol": -0.88, "RPBE": -0.53}, "barrier_eV": {"r²SCAN": 1.07, "PBEsol": 1.01, "RPBE": 0.92}, "top_over_the_element_eV": {"r²SCAN": 0.45, "PBEsol": 0.13, "RPBE": 0.39}, "end_over_start_eV": {"r²SCAN": 0.66, "PBEsol": 0.74, "RPBE": 0.63}, "barrier_in_VASP_on_the_same_structures_eV": {"r²SCAN": 1.06}, "log10_of_the_hop's_rate_per_s": {"100 °C": {"r²SCAN": -1.5, "PBEsol": -0.8, "RPBE": 0.5, "spread": 2.0}, "400 °C": {"r²SCAN": 5.2, "PBEsol": 5.6, "RPBE": 6.3, "spread": 1.1}}, "in_r²SCAN": {"start's_distance_from_the_void_Å": 2.0, "at_the_start": {"neighbours": {"Al": {"count": 3, "shortest_Å": 2.49, "mean_Å": 2.58}, "Ti": {"count": 5, "shortest_Å": 2.58, "mean_Å": 2.71}}, "charge_e": null, "moment_μB": 0.0, "atoms_near": "Al 2.43 0.51 0.18; Ti -1.32 0.05 -2.21; Al -0.98 -2.02 1.35; Al -2.61 0.17 0.14; Ti -0.92 2.47 0.23; C 2.19 -1.60 0.07; Ti 0.50 -2.35 -1.33; Ti 1.42 -1.28 1.99; Ti 0.87 2.09 -1.66; Al 1.52 0.00 -3.01; C -1.32 2.36 -2.09; C -1.24 -2.10 -2.55; Al -2.62 -2.22 -0.96; C 2.71 0.35 2.30"}, "host_atoms_displaced_over_1_Å_at_the_start": {}, "rise_in_the_cell's_pressure_on_insertion_GPa": 0.71, "estimated_change_at_a_relaxed_volume_eV": {"solution_energy": -0.01, "barrier": -0.02}, "at_the_top": {"neighbours": {"Al": {"count": 4, "shortest_Å": 2.39, "mean_Å": 2.53}, "Ti": {"count": 3, "shortest_Å": 2.49, "mean_Å": 2.76}}, "charge_e": null, "moment_μB": 0.0, "atoms_near": "Al -0.96 -1.61 -1.49; Ti 1.02 2.18 0.63; Al -1.06 0.96 2.07; Al 0.77 -2.03 1.28; Al -1.36 2.14 -0.85; Ti 0.27 0.70 -2.60; Ti -1.77 -2.04 1.51; Ti 2.16 -1.59 -1.74; C 0.43 -1.38 -3.02; Ti 2.99 -0.71 1.58; Al -3.52 0.62 0.28; C -1.68 -3.13 -0.46"}, "moving_most_across_the_top": "the guest", "at_the_end": {"neighbours": {"Al": {"count": 5, "shortest_Å": 2.35, "mean_Å": 2.48}, "Ti": {"count": 4, "shortest_Å": 2.73, "mean_Å": 2.82}}, "charge_e": null, "moment_μB": 0.0}, "jump_Å": 2.73, "neighbours_left_behind": 4, "other_atoms_that_moved_over_1_Å": ["Al 1.8", "Ti 1.5"], "band": [[0.0, 0.0], [0.2, 0.23], [0.3, 0.42], [0.3, 0.45], [0.7, 0.58], [1.1, 0.75], [1.6, 0.81], [1.9], [2.2, 0.82], [2.5, 0.63], [2.7, 0.54]], "other_bands'_tops_eV": ["1.44", "1.48 (unfinished)", "1.58 (unfinished)", "1.58 (unfinished)", "2.31 (unfinished)"], "moved_with_spin": false, "rise_in_the_cell's_pressure_from_start_to_top_GPa": 0.36}}, {"cell": 1, "solution_energy_eV": {"PBEsol": 0.59, "RPBE": 0.72}, "barrier_eV": {"r²SCAN": 1.42, "PBEsol": 1.47, "RPBE": 1.39}, "top_over_the_element_eV": {"PBEsol": 2.06, "RPBE": 2.12}, "end_over_start_eV": {"r²SCAN": 0.79, "PBEsol": 0.98, "RPBE": 0.77}, "log10_of_the_hop's_rate_per_s": {"100 °C": {"r²SCAN": -6.3, "PBEsol": -7.0, "RPBE": -5.9, "spread": 1.1}, "400 °C": {"r²SCAN": 2.5, "PBEsol": 2.1, "RPBE": 2.7, "spread": 0.6}}, "host_settled_in_another_run_by_eV": {"r²SCAN": 0.41}, "in_r²SCAN": {"start's_distance_from_the_void_Å": 0.7, "at_the_start": {"neighbours": {"Al": {"count": 3, "shortest_Å": 2.49, "mean_Å": 2.59}, "C": {"count": 1, "shortest_Å": 1.97, "mean_Å": 1.97}, "Ti": {"count": 4, "shortest_Å": 2.47, "mean_Å": 2.57}}, "charge_e": -0.97, "volume_Å³": 19.4, "moment_μB": 0.0, "atoms_near": "C 0.24 1.64 1.06; Ti -1.99 -1.39 -0.49; Ti 2.08 0.30 1.30; Al -0.09 -0.08 -2.48; Al 1.97 -1.22 -1.12; Ti -1.55 0.71 1.96; Al 0.53 -2.59 0.62; Ti 0.19 2.51 -1.08; C -2.12 0.09 -2.02; Al -2.58 1.39 -0.39; C 1.45 2.45 0.93; C -3.03 -0.43 0.96; C 3.20 0.22 -0.54; C 2.03 -1.79 2.03; C 1.11 -1.61 -2.82; C -1.12 -2.72 1.79; C 0.66 1.78 -2.91"}, "host_atoms_displaced_over_1_Å_at_the_start": {"C": 4}, "rise_in_the_cell's_pressure_on_insertion_GPa": 1.95, "estimated_change_at_a_relaxed_volume_eV": {"solution_energy": -0.02, "barrier": -0.01}, "at_the_top": {"neighbours": {"Al": {"count": 2, "shortest_Å": 2.43, "mean_Å": 2.54}, "C": {"count": 1, "shortest_Å": 2.11, "mean_Å": 2.11}, "Ti": {"count": 5, "shortest_Å": 2.36, "mean_Å": 2.74}}, "charge_e": null, "moment_μB": 0.0}, "moving_most_across_the_top": "the guest", "at_the_end": {"neighbours": {"Al": {"count": 2, "shortest_Å": 2.48, "mean_Å": 2.56}, "C": {"count": 1, "shortest_Å": 1.86, "mean_Å": 1.86}, "Ti": {"count": 5, "shortest_Å": 2.35, "mean_Å": 2.55}}, "charge_e": -0.78, "volume_Å³": 19.4, "moment_μB": 0.0}, "jump_Å": 2.9, "neighbours_left_behind": 5, "other_atoms_that_moved_over_1_Å": ["C 1.5"], "band": [[0.0, 0.0], [0.1, 0.28], [0.4, 0.4], [1.1, 0.48], [1.4, 0.43], [1.5, 0.53], [1.8, 1.04], [2.3], [2.7, 1.07], [2.9, 0.86], [2.9, 0.91]], "band's_warnings": ["neb_end_point"], "other_bands'_tops_eV": ["1.64", "1.66", "1.91", "2.00 (unfinished)", "2.05 (unfinished)", "2.16 (unfinished)"], "moved_with_spin": false, "rise_in_the_cell's_pressure_from_start_to_top_GPa": 0.2}}, {"cell": 2, "solution_energy_eV": {"r²SCAN": -0.11, "PBEsol": -0.34, "RPBE": -0.08}, "barrier_eV": {"r²SCAN": 1.09, "PBEsol": 1.14, "RPBE": 1.0}, "top_over_the_element_eV": {"r²SCAN": 0.98, "PBEsol": 0.79, "RPBE": 0.92}, "end_over_start_eV": {"r²SCAN": 0.39, "PBEsol": 0.34, "RPBE": 0.35}, "log10_of_the_hop's_rate_per_s": {"100 °C": {"r²SCAN": -1.8, "PBEsol": -2.5, "RPBE": -0.6, "spread": 1.9}, "400 °C": {"r²SCAN": 5.0, "PBEsol": 4.6, "RPBE": 5.7, "spread": 1.1}}, "in_r²SCAN": {"start's_distance_from_the_void_Å": 0.3, "at_the_start": {"neighbours": {"Al": {"count": 5, "shortest_Å": 2.41, "mean_Å": 2.54}, "Ti": {"count": 3, "shortest_Å": 2.55, "mean_Å": 2.64}}, "charge_e": null, "moment_μB": 0.0, "atoms_near": "Al -2.10 1.09 -0.48; Al 0.35 -2.11 -1.27; Al 0.15 -1.86 1.70; Ti 1.79 0.32 -1.78; Al -0.79 0.68 2.34; Ti 1.96 0.46 1.72; Al -2.18 -1.59 -0.19; Ti 0.62 2.61 0.52; C 2.37 1.59 -0.12; Al 2.60 -1.83 0.11; Al -0.45 2.48 -2.07; Al -1.72 0.37 -3.13"}, "host_atoms_displaced_over_1_Å_at_the_start": {}, "rise_in_the_cell's_pressure_on_insertion_GPa": 0.84, "estimated_change_at_a_relaxed_volume_eV": {"solution_energy": -0.03, "barrier": -0.03}, "at_the_top": {"neighbours": {"Al": {"count": 4, "shortest_Å": 2.48, "mean_Å": 2.54}, "Ti": {"count": 1, "shortest_Å": 2.44, "mean_Å": 2.44}}, "charge_e": null, "moment_μB": 0.0, "atoms_near": "Ti 2.04 0.99 -0.90; Al -2.11 -1.04 0.78; Al 0.72 -2.42 -0.12; Al -1.75 1.71 0.65; Al 0.42 -0.99 2.38; Al -1.60 1.04 -2.14; Al -1.50 -1.94 -1.62; Al 2.79 -1.25 1.00; Al -0.24 3.08 -1.11; Ti 0.69 -1.06 -3.16; Al -0.56 1.30 3.11; C 2.53 2.19 0.80"}, "moving_most_across_the_top": "the guest", "at_the_end": {"neighbours": {"Al": {"count": 4, "shortest_Å": 2.48, "mean_Å": 2.55}, "Ti": {"count": 3, "shortest_Å": 2.61, "mean_Å": 2.68}}, "charge_e": null, "moment_μB": 0.0}, "jump_Å": 2.51, "neighbours_left_behind": 6, "other_atoms_that_moved_over_1_Å": ["Al 2.5"], "band": [[0.0, 0.0], [0.3, 0.43], [1.1, 1.03], [1.8, 0.87], [2.5, 0.31], [2.7, 0.29], [2.7, 0.82], [2.6, 0.3], [2.4, 0.52], [2.3, 0.89], [2.5, 0.38]], "band's_warnings": ["neb_end_point"], "other_bands'_tops_eV": ["1.03", "1.03", "1.03", "1.08", "1.30 (unfinished)"], "moved_with_spin": false, "rise_in_the_cell's_pressure_from_start_to_top_GPa": 0.37}}, {"cell": 2, "solution_energy_eV": {"r²SCAN": 0.18, "PBEsol": -0.02, "RPBE": 0.19}, "barrier_eV": {"r²SCAN": 1.04, "PBEsol": 1.03}, "top_over_the_element_eV": {"r²SCAN": 1.23, "PBEsol": 1.01, "RPBE": 1.13}, "end_over_start_eV": {"r²SCAN": 0.69, "PBEsol": 0.68, "RPBE": 0.57}, "log10_of_the_hop's_rate_per_s": {"100 °C": {"r²SCAN": -1.2, "PBEsol": -1.0, "RPBE": 0.2, "spread": 1.4}, "400 °C": {"r²SCAN": 5.4, "PBEsol": 5.4, "RPBE": 6.1, "spread": 0.7}}, "in_r²SCAN": {"start's_distance_from_the_void_Å": 0.5, "at_the_start": {"neighbours": {"Al": {"count": 3, "shortest_Å": 2.43, "mean_Å": 2.58}, "C": {"count": 1, "shortest_Å": 2.01, "mean_Å": 2.01}, "Ti": {"count": 5, "shortest_Å": 2.44, "mean_Å": 2.6}}, "charge_e": null, "moment_μB": 0.0, "atoms_near": "C 0.26 -1.96 0.39; Al 0.54 2.04 1.21; Ti 0.71 -1.27 -1.96; Al 0.46 1.72 -1.83; Ti -2.01 0.96 1.30; Ti 0.13 -1.08 2.35; Ti -1.93 0.42 -1.68; Al 2.59 0.52 -0.72; Ti -1.92 -1.99 0.31; C 0.73 -2.88 -0.60; C -1.38 -1.81 -2.15; C -2.10 -1.02 2.22; C -3.27 0.05 -0.21; Ti 2.40 -2.18 0.82; Al 2.54 0.54 2.32; C -1.22 3.09 1.22; C -1.28 2.63 -2.08"}, "host_atoms_displaced_over_1_Å_at_the_start": {}, "rise_in_the_cell's_pressure_on_insertion_GPa": 1.03, "estimated_change_at_a_relaxed_volume_eV": {"solution_energy": -0.04, "barrier": -0.02}, "at_the_top": {"neighbours": {"Al": {"count": 4, "shortest_Å": 2.41, "mean_Å": 2.5}, "Ti": {"count": 3, "shortest_Å": 2.54, "mean_Å": 2.64}}, "charge_e": null, "moment_μB": 0.0, "atoms_near": "C -1.12 -2.10 0.26; Al -1.13 1.80 1.15; Al 1.85 0.72 -1.46; Al -0.99 1.53 -1.76; Ti -0.76 -1.31 -2.04; Al 1.12 0.45 2.29; Ti 1.00 -2.36 0.70; Ti -1.26 -1.16 2.13; C 0.79 -1.52 2.60; C -0.68 -3.01 -0.74; Al 0.69 3.12 -0.53; Ti 3.39 -0.65 0.36; Al 2.87 1.99 0.75"}, "moving_most_across_the_top": "the guest", "at_the_end": {"neighbours": {"Al": {"count": 3, "shortest_Å": 2.45, "mean_Å": 2.62}, "Ti": {"count": 3, "shortest_Å": 2.65, "mean_Å": 2.68}}, "charge_e": null, "moment_μB": 0.0}, "jump_Å": 2.37, "neighbours_left_behind": 6, "other_atoms_that_moved_over_1_Å": ["Al 2.0", "Al 1.1"], "band": [[0.0, 0.0], [0.0, 0.07], [0.8, 0.74], [0.9, 0.91], [1.4, 1.11], [2.0, 0.85], [2.2, 0.72], [2.4, 0.67]], "other_bands'_tops_eV": ["1.11", "2.21", "1.32 (unfinished)", "1.90 (unfinished)", "2.39 (unfinished)"], "moved_with_spin": false, "rise_in_the_cell's_pressure_from_start_to_top_GPa": 0.26}}, {"cell": 3, "solution_energy_eV": {"r²SCAN": 0.4, "PBEsol": 0.13, "RPBE": 0.35}, "barrier_eV": {"r²SCAN": 1.5, "PBEsol": 1.53, "RPBE": 1.33}, "top_over_the_element_eV": {"r²SCAN": 1.9, "PBEsol": 1.66, "RPBE": 1.68}, "end_over_start_eV": {"r²SCAN": 0.58, "PBEsol": 0.8, "RPBE": 0.61}, "log10_of_the_hop's_rate_per_s": {"100 °C": {"r²SCAN": -7.4, "PBEsol": -7.8, "RPBE": -5.1, "spread": 2.7}, "400 °C": {"r²SCAN": 1.9, "PBEsol": 1.7, "RPBE": 3.2, "spread": 1.5}}, "in_r²SCAN": {"start's_distance_from_the_void_Å": 1.8, "at_the_start": {"neighbours": {"Al": {"count": 5, "shortest_Å": 2.46, "mean_Å": 2.55}, "C": {"count": 1, "shortest_Å": 2.03, "mean_Å": 2.03}, "Ti": {"count": 1, "shortest_Å": 2.68, "mean_Å": 2.68}}, "charge_e": null, "moment_μB": 0.0, "atoms_near": "C -0.13 1.85 0.81; Al -0.51 -0.78 2.28; Al -1.54 0.32 -1.90; Al 0.44 -2.46 0.10; Al 2.30 1.04 0.42; Ti -2.08 1.32 1.07; Al -2.39 -1.33 0.19; Al 2.08 -0.75 -1.71; C 1.03 2.65 0.95; C 0.94 0.43 -2.92; C -3.20 0.28 -0.69; C 1.42 -2.77 -1.64; C -1.49 0.88 3.08"}, "host_atoms_displaced_over_1_Å_at_the_start": {}, "rise_in_the_cell's_pressure_on_insertion_GPa": 0.67, "estimated_change_at_a_relaxed_volume_eV": {"solution_energy": -0.01, "barrier": -0.09}, "at_the_top": {"neighbours": {"Al": {"count": 5, "shortest_Å": 2.29, "mean_Å": 2.47}}, "charge_e": -2.56, "volume_Å³": 29.7, "moment_μB": 0.0}, "moving_most_across_the_top": "the guest", "at_the_end": {"neighbours": {"Al": {"count": 6, "shortest_Å": 2.5, "mean_Å": 2.62}, "Ti": {"count": 1, "shortest_Å": 2.59, "mean_Å": 2.59}}, "charge_e": -2.52, "volume_Å³": 29.4, "moment_μB": 0.0}, "jump_Å": 3.01, "neighbours_left_behind": 5, "other_atoms_that_moved_over_1_Å": ["C 1.3", "Al 1.2"], "band": [[0.0, 0.0], [0.1, 0.3], [0.1, 0.42], [0.2, 0.58], [1.2, 1.43], [2.0, 1.15], [2.3, 1.11], [2.5, 0.98], [2.8, 0.78], [3.0, 0.7], [3.0, 0.6]], "other_bands'_tops_eV": ["1.43", "1.81", "1.62 (unfinished)", "1.85 (unfinished)", "1.85 (unfinished)"], "moved_with_spin": false, "rise_in_the_cell's_pressure_from_start_to_top_GPa": 1.17}}, {"cell": 3, "solution_energy_eV": {"r²SCAN": 0.88, "PBEsol": 0.56, "RPBE": 0.79}, "barrier_eV": {"r²SCAN": 1.62, "PBEsol": 1.63, "RPBE": 1.47}, "top_over_the_element_eV": {"r²SCAN": 2.5, "PBEsol": 2.19, "RPBE": 2.26}, "end_over_start_eV": {"r²SCAN": 0.55, "PBEsol": 0.63, "RPBE": 0.46}, "log10_of_the_hop's_rate_per_s": {"100 °C": {"r²SCAN": -9.0, "PBEsol": -9.1, "RPBE": -7.0, "spread": 2.1}, "400 °C": {"r²SCAN": 1.0, "PBEsol": 0.9, "RPBE": 2.1, "spread": 1.2}}, "in_r²SCAN": {"start's_distance_from_the_void_Å": 0.6, "at_the_start": {"neighbours": {"Al": {"count": 3, "shortest_Å": 2.58, "mean_Å": 2.6}, "C": {"count": 2, "shortest_Å": 1.85, "mean_Å": 1.88}, "Ti": {"count": 4, "shortest_Å": 2.43, "mean_Å": 2.51}}, "charge_e": null, "moment_μB": 0.0, "atoms_near": "C -1.25 0.28 -1.33; C -0.28 0.17 1.87; Ti 0.51 2.09 1.13; Ti -0.57 -2.00 1.33; Ti 0.07 -1.52 -1.99; Al 2.37 -0.17 -1.00; Al -2.32 -1.10 -0.46; Al 1.70 -0.34 1.98; Ti 0.22 1.49 -2.16; Al -2.07 1.88 -0.36; C -1.24 -0.41 2.85; C 1.41 -0.06 -2.84; Al 1.89 -2.60 -0.15; C -1.44 -3.08 -0.61"}, "host_atoms_displaced_over_1_Å_at_the_start": {}, "rise_in_the_cell's_pressure_on_insertion_GPa": 1.48, "estimated_change_at_a_relaxed_volume_eV": {"solution_energy": -0.07, "barrier": -0.04}, "at_the_top": {"neighbours": {"Al": {"count": 3, "shortest_Å": 2.23, "mean_Å": 2.42}, "Ti": {"count": 4, "shortest_Å": 2.43, "mean_Å": 2.76}}, "charge_e": null, "moment_μB": 0.0, "atoms_near": "Al 1.24 -1.02 -1.54; Al 0.27 -0.48 2.25; Ti -1.15 1.71 1.29; C -2.37 0.05 -1.12; Ti -1.06 1.24 -2.16; Al 1.06 2.39 -0.70; Ti -1.31 -1.62 -1.90; C -1.73 -0.18 2.29; C 0.09 -0.32 -2.99; Al 0.47 -2.99 -0.15; Ti -1.87 -2.09 1.29; Ti 2.52 -1.54 1.41; Ti 2.28 1.50 1.83; C 0.21 2.11 2.72; Al 3.33 0.65 -0.82"}, "moving_most_across_the_top": "the guest", "at_the_end": {"neighbours": {"Al": {"count": 4, "shortest_Å": 2.4, "mean_Å": 2.57}, "Ti": {"count": 5, "shortest_Å": 2.64, "mean_Å": 2.73}}, "charge_e": null, "moment_μB": 0.0}, "jump_Å": 3.42, "neighbours_left_behind": 6, "other_atoms_that_moved_over_1_Å": ["Al 1.9", "Al 1.4"], "band": [[0.0, 0.0], [0.2, 0.22], [0.7], [1.4, 1.71], [2.1, 1.09], [2.5, 0.74], [2.5, 0.88], [2.7, 0.92], [3.0, 0.82], [3.2, 0.75], [3.4, 0.67]], "other_bands'_tops_eV": ["1.71", "1.71", "1.71", "1.77", "1.80"], "moved_with_spin": false, "rise_in_the_cell's_pressure_from_start_to_top_GPa": 0.38}}], "run_times": ["a search for paths on the learned potential PET-MAD-S 1.6 (111 atoms): 2,394 s on 16 vCPUs (AMD EPYC).", "r²SCAN relaxations and elastic bands in our DFT code, for a guest in a void, 10 runs (111 atoms): 40 to 59 s each on one H200.", "searches for saddles and their ends with a learned potential, and not DFT, 7 runs (111 atoms): 33 to 108 s each on one shared H100.", "searches for lower electronic states, and single points in r²SCAN, PBEsol and RPBE, in our DFT code, 4 runs (111 atoms): 1,018 to 1,267 s each on 16 vCPUs (AMD EPYC, AMD EPYC 9R45).", "r²SCAN relaxations and elastic bands in our DFT code, for a guest in a void, 3 runs (111 atoms): 76 to 78 s each on one H100.", "a search for paths on the learned potential PET-MAD-S 1.6 (111 atoms): 1,673 s on 4 vCPUs (AMD EPYC).", "r²SCAN relaxations and elastic bands in our DFT code, for a guest in a void (111 atoms): 1,244 s on 16 vCPUs (AMD EPYC 9755).", "searches for lower electronic states, and single points in r²SCAN, PBEsol and RPBE, in our DFT code, 2 runs (111 atoms): 70 to 74 s each on one H100.", "r²SCAN relaxation of an element's crystal in our DFT code (2 atoms): 6 s on 8 vCPUs (AMD EPYC).", "PBEsol relaxation of an element's crystal in our DFT code (2 atoms): 5 s on 8 vCPUs (AMD EPYC).", "RPBE relaxation of an element's crystal in our DFT code (2 atoms): 6 s on 8 vCPUs (AMD EPYC).", "searches for lower electronic states, and single points in r²SCAN, PBEsol and RPBE, in our DFT code, 3 runs (110 atoms): 23 to 27 s each on one H200."]}